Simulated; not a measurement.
{"formula": "Pt6Zn2B", "space_group": "Fm-3m", "property": "orbital make-up of the electronic states", "method": {"name": "r²SCAN, with Löwdin's projections of the states", "program": "our DFT code", "known_error": "In our tests on 61 crystals, our DFT code and VASP agreed within 0.05 eV on a centre and 1 point on a share nine times in ten, but another choice of orbitals often changes a share by 10 to 60% of itself, and typically moves a centre by 0.1 eV, or by 0.3 for an early metal's d and 0.7 for a metal's p."}, "notes": ["Our DFT code projects the states on free atoms' orbitals, made orthogonal by Löwdin's method, and our own script averages over energy, so counts and shares are approximate.", "A shell's centre is the mean energy of the middle 80% of its filled states, over all its element's atoms, and its marks are the means around their 10% and 90% points. Its count includes its share of the bonds, so a formally empty shell has one too.", "In our tests against measurement (in arXiv:1505.05245 and arXiv:2007.11150), r²SCAN put the d states of Zn and Cd 1.6 to 3.2 eV too high.", "Energies are from the Fermi level, and states are counted down to −12 eV, or −17 for Zn 3d and B 2p. A shell may have gaps between its marks, so its centre is a mean and needn't be a level. Weight in a distant band can pull a mark far out, and the centre too.", "Densities of states are of both spins, and are converged to about 5%, except beside narrow peaks and in dips. Those at the Fermi level are averaged over about 0.1 eV, so beside a steep edge they take in its tail.", "The rest of the states lies in shells that aren't named, such as most elements' outer s, or in no orbital, as between the atoms. Most metals' empty p shells aren't projected on, so their neighbours' counts and shares take in part of that weight.", "These states are calculated without spin–orbit coupling, which would split Pt 5d."], "structure": {"cell": {"a": 8.02}, "sites": [["Pt", "24e", 0.2573, 0, 0], ["Zn", "8c", 0.25, 0.25, 0.25], ["B", "4a", 0, 0, 0]], "relaxed_in": "r²SCAN", "starting_structure": "a calculated one from the Alexandria database"}, "values": {"filled_shells": {"Pt 5d": {"electrons_per_atom": 9.0, "centre_eV": -3.32, "lower_mark_eV": -6.2, "upper_mark_eV": -1.0}, "Zn 3d": {"electrons_per_atom": 10.0, "centre_eV": -7.01, "lower_mark_eV": -7.3, "upper_mark_eV": -6.1}, "B 2p": {"electrons_per_atom": 2.6, "centre_eV": -5.98, "lower_mark_eV": -8.1, "upper_mark_eV": -1.7}}, "states_at_the_fermi_level_per_eV_per_atom": 0.5, "mean_states_per_eV_per_atom_in_ranges_from_the_fermi_level": {"−1.5 to 0 eV": 0.78, "−0.3 to 0 eV": 0.73, "0 to 0.3 eV": 0.34, "0 to 1.5 eV": 0.24}, "shares_at_the_fermi_level_percent": {"Pt 5d": 89, "B 2p": 2, "the rest": 9}, "states_at_the_fermi_level_per_eV_per_atom_of_its_element": {"Pt 5d": 0.66, "Zn 3d": 0.004, "B 2p": 0.089}}, "ground_state": {"method": "r²SCAN", "program": "our DFT code", "energy_above_hull_meV_per_atom": 0, "magnetic_order": "none"}, "notes_on_the_results": {"notes": ["Within 1.5 eV of the Fermi level the density of states, per eV and atom and averaged over about 0.1 eV, is highest (1.80) at the lower end of that range. Within 1.5 eV of the Fermi level it is lowest (0.047) at +0.65 eV."]}, "run_times": {"this_property": ["Our DFT code, r²SCAN single point with density of states (9 atoms, 8×8×8 k-mesh, 14×14×14 k-mesh for the density of states): 27 s on 4 vCPUs (AMD EPYC)."]}}